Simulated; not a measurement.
{"formula": "Na2ZnCoF6", "space_group": "P2_1/c", "property": "band gap and magnetic moments under pressure", "method": {"name": "r²SCAN+U (U = 2.3 eV on Co), from cells of slightly less and more volume with the shape and atoms relaxed, at 0 K", "program": "dft", "known_error": "In our tests of r²SCAN on nine mostly stiff crystals without moments, the gap's dE/d ln V was on average 1.0 eV from the measured one and its dE/dP 7 meV per GPa, though a soft crystal's error per GPa can be many times that, and those tests say nothing of a magnet's slopes."}, "notes": ["The remaining notes are on the crystal's structure and ground state.", "In our tests on five chlorides and bromides, the gap in r²SCAN with a U was up to 1.5 eV too narrow. We have tested no fluoride, whose gap may be several eV too narrow.", "r²SCAN+U can choose the wrong magnetic order, or give one to a crystal that really has none."], "caution": "Some of these results are doubtful; see the notes after them.", "values": {"gap_slope_with_pressure_meV_per_GPa": -10.8, "gap_slope_with_log_volume_eV": 0.84, "least_direct_gap_slope_with_log_volume_eV": 0.76, "log_moment_slope_with_log_volume": -0.01, "hydrostatic_bulk_modulus_GPa": 77.7}, "structure": {"cell": {"a": 5.377, "b": 5.597, "c": 9.4, "beta": 124.73}, "sites": [["Na", "4e", 0.2314, 0.0618, 0.7502], ["Zn", "2a", 0, 0, 0], ["Co", "2d", 0.5, 0, 0.5], ["F", "4e", 0.1351, 0.2008, 0.4402], ["F", "4e", 0.246, 0.6997, 0.4434], ["F", "4e", 0.3601, 0.0428, 0.2489]], "relaxed_in": "r²SCAN+U (U = 2.3 eV on Co)", "starting_structure": "a calculated one from the Alexandria database"}, "ground_state": {"method": "r²SCAN+U", "program": "dft", "energy_above_hull_meV_per_atom": 1, "band_gap_eV": 4.0, "magnetic_order": "antiferromagnetic"}, "notes_on_the_results": {"notes": ["With 2% less and more volume (steps of 0.02 in ln V), and the shape and atoms relaxed, in the same magnetic order, the pressure changes by +1.61 and −1.50 GPa, which is a bulk modulus of 77.7 GPa. Each 1% of volume changes a by 0.41%, b by 0.23% and c by 0.38%, and the angles too.", "The r²SCAN+U gap changes by −17 meV when squeezed and by +17 meV when stretched, so dE/d ln V is 0.84 eV and dE/dP is −10.8 meV per GPa.", "The least direct gap changes by −16 meV when squeezed and by +14 meV when stretched, so its dE/d ln V is 0.76 eV and its dE/dP is −9.8 meV per GPa.", "The integral of the spin density's size, which is 0.30 μB per atom, changes by +0.01% when squeezed and by −0.01% when stretched, so d ln m/d ln V is −0.01.", "A slope of under 1 eV in the volume is within the method's error, so even its sign is unsure."]}, "run_times": {"this_property": ["r²SCAN+U relaxation in a fixed cell, 11 runs (40 atoms, 96 k-points, spin-polarised): from 41 s (1 step) to 7.4 min (4 steps) on 16 vCPUs, summing to 31 min.", "r²SCAN+U single point with band energies, 3 runs (40 atoms, 96 k-points, spin-polarised): from 40 s (bands at 45 k-points) to 2.2 min (bands at 56 k-points) on 16 vCPUs, summing to 4.0 min.", "Together these used 9.2 vCPU-hours."]}}